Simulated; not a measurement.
{"formula": "AuTeO4", "space_group": "C2/m", "property": "spin–orbit splittings at the band edges", "method": {"name": "r²SCAN with spin–orbit coupling", "program": "dft", "known_error": "In our tests on 11 semiconductors with no atom heavier than tellurium, r²SCAN's split-off energies were typically 5% under the measured ones (in Carrier and Wei, arXiv:cond-mat/0403409), while its gaps are usually too narrow, and its spin splittings have had only one test against measurement (Sakano et al., arXiv:1205.3005)."}, "notes": ["The bands, and so the gap, were made self-consistent with spin–orbit coupling, with no atom moved.", "The crystal has an inversion, which with time reversal keeps every level twofold, so no band's spins are split.", "Coordinates of k are in the reciprocal axes of the conventional cell."], "caution": "The crystal's structure or ground state is in some doubt; see the notes after the results.", "structure": {"cell": {"a": 7.222, "b": 11.765, "c": 4.743, "beta": 130.03}, "sites": [["Au", "2a", 0, 0, 0], ["Au", "2b", 0, 0.5, 0], ["Te", "4f", 0.25, 0.25, 0.5], ["O", "4g", 0, 0.1772, 0], ["O", "4h", 0, 0.3129, 0.5], ["O", "8j", 0.2467, 0.1169, 0.7145]], "relaxed_in": "r²SCAN", "starting_structure": "a guess, made by putting other elements into another crystal's structure, and relaxing or resizing it with learned potentials"}, "values": {"r²SCAN_gap_without_the_coupling_eV": 0.72, "r²SCAN_gap_with_the_coupling_eV": 0.65, "valence_top_at": "near k = (0.36, 0, −0.19)", "conduction_bottom_at": "near k = (0.12, 0.02, −0.13)", "valence_spin_splitting_meV": 0, "valence_spin_splitting_coefficient_α_eV_Å": 0, "conduction_spin_splitting_meV": 0, "conduction_spin_splitting_coefficient_α_eV_Å": 0}, "ground_state": {"method": "r²SCAN", "program": "dft", "energy_above_hull_meV_per_atom": 61, "magnetic_order": "none"}, "notes_on_the_results": {"notes": ["Without the coupling, neither edge is a threefold level that lies clear of the other bands, so no split-off energy is given.", "The remaining notes are on the crystal's structure and ground state.", "The crystal's relaxation began in space group P2_1/c with 24 atoms in the primitive cell, and ended within 0.03 Å of the higher symmetry of space group C2/m.", "In our tests on compounds of Rh, Ir, Pd, Pt or Au with oxygen or a halogen, so narrow a gap in r²SCAN was typically 45 to 65% narrower than HSE06's, which may itself be too wide."]}, "run_times": {"this_property": ["r²SCAN+SOC single point with band energies (12 atoms, 96 k-points, with a search for the band edges over many further k-points): 15 s on 16 vCPUs (AMD EPYC)."]}}